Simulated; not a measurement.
{"material": "amorphous Sr₀.₈Si₀.₂O₁.₂ on InP", "family": "amorphous insulators on silicon, germanium and other cubic channels", "design": {"channel": "InP", "host": "Sr", "guest": "Si", "share": 0.2, "nitrogen": 0}, "what": "band alignment of amorphous Sr₀.₈Si₀.₂O₁.₂ and InP(001), as the mean of 10 stacks", "method": "A stack is periodic, with two abrupt interfaces on InP(001), and has no native oxide, interlayer or hydrogen. No fixed charge is added. Both of the channel's faces end in In. The insulator has just enough extra anions to take the electrons of the faces' cut bonds. The insulator was melted and quenched between the faces by the learned potential PET-MAD, with every mass set to 25 u, under restraints that keep the channel whole, its back bonds free of anions, the anions apart and the film unpolarised. Then r²SCAN relaxed it for up to about eight steps at one k-point, with the channel's inner planes held, and lined up the two sides by the potentials at their atoms. The insulator's edges are medians over 6 cells of the glass alone, which PET-MAD quenched and r²SCAN relaxed. They are from PBE0 with 1/ε∞ of exact exchange, in one snapshot of PET-MAD's zero-point and 300 K vibrations. The channel's edges are HSE06's at r²SCAN's lattice, with the valence edge raised as spin–orbit coupling raises r²SCAN's. The code is our DFT code, but for the channel's lattice and spin–orbit shift and the glass's ε∞, which are VASP's. VASP is version 6.6.1, in our patched build r9 for the channel, and our patched build r10 for the permittivity. Stacks and cells of the glass are tested by their structures, with limits of our own, and those that fail are left out of the means. A stack fails if no chain of bonds leads through its insulator, if it holds a molecule of N₂, or if it partly crystallised. A cell of the glass fails for either of the last two reasons, and also counts as partly crystallised if neighbouring cations' bond-order vectors q₆ overlap by over 0.5 on average. One with a bond between two anions is also run in r²SCAN on 2×2×2 k-points, and fails unless it has a gap of at least 0.5 eV there. Any that fail several tests are counted under only one. The method's own check against measurements was made without these tests. PET-MAD gives forces in two ways, as the gradient of its energy and by a quicker direct prediction, which needn't agree with it. The glass alone was quenched with the gradient. The stacks, and the glasses in the method's own check against measurements, were quenched with the direct forces. On average, the middles of the stacks' films are 91% as dense as the glass. The optical permittivity is from r²SCAN in VASP.", "check_against_measurements": {"summary": "This method failed its check, against internal photoemission from one group on 12 channels and photoemission from seven groups on silicon. Between channels, a change in the insulator's conduction edge over the channel's valence edge was 0.68 eV off (root mean square), where 0.5 was allowed and predicting no change gives 0.70. A change of insulator was 0.69 eV off for electrons, against 0.64, and 0.87 for holes, against 0.92. Without silica, both were about twice as far off as predicting no change. Against internal photoemission, the conduction edges of insulators other than silica lay 0.5 eV too low on silicon, on average, and 0.5 eV too high on germanium. Barriers for holes were 0.7 eV too high on average, and Al₂O₃'s and HfO₂'s on silicon 0.9 to 2.3 eV too high. Nine of the alloy channels weren't compared, SiGe among them. The channel's gap, which the barrier for electrons subtracts, is unchecked, as are the density, the permittivity and the bonds.", "properties": {}}, "caveats": ["The potential feels no long-range field, and it sets where the ions near the interface end up, and so the interface's dipole. Melting eight pairs again in r²SCAN moved their mean barriers by up to 0.7 eV, and the standard errors leave that out.", "A stack has a gap if r²SCAN gives it over 0.3 eV at its one k-point. The others are averaged in, and the mean is unsound if they are the majority.", "By our own rule, a cell is partly crystallised if its cations' strongest Bragg peak is over half a perfect crystal's. Glassy ones have 0.15 to 0.4 of it, and some lie between.", "The hybrid's gaps of these glasses can miss those of real films by about 2 eV either way. Silica's is 9.9 eV against a measured 8.9 (Afanas'ev and Stesmans, 2000)."], "percent_of_stacks_with_a_gap": 100.0, "channel_gap_ev": 1.329, "values": {"electron_barrier_ev": 2.33, "hole_barrier_ev": 1.773, "insulator_gap_ev": 5.432, "density_g_cm3": 4.058, "optical_permittivity": 2.974}, "standard_errors_of_sampling": {"electron_barrier_ev": 0.145, "hole_barrier_ev": 0.147, "insulator_gap_ev": 0.118, "density_g_cm3": 0.019, "optical_permittivity": 0.017}, "standard_deviation_between_stacks_ev": 0.403, "with_the_glass_edges_from": {"r2scan": {"electron_barrier_ev": 1.568, "hole_barrier_ev": 0.246}, "hse06": {"electron_barrier_ev": 1.821, "hole_barrier_ev": 0.968}, "dielectric_dependent_pbe0_at_rest": {"electron_barrier_ev": 2.385, "hole_barrier_ev": 1.874}}, "tests_of_the_structures": {"stacks": {"calculated": 10, "passed": 10}, "cells_of_the_glass": {"calculated": 6, "passed": 6}}, "definitions": "The barrier for holes is the channel's valence edge less the insulator's, and that for electrons is the insulator's conduction edge less the channel's. By our own rule, the glass's valence edge passes over one filled level for every 20 anions, which in oxides usually puts it 0.2 to 0.7 eV under the highest, and with nitrogen can put it further. Its conduction edge passes over up to as many empty levels that are spread over fewer than ten atoms.", "run_times": ["r²SCAN and HSE06 on the channel's crystal in our DFT code (8 atoms): 28 s on 16 vCPUs (AMD EPYC).", "melt and quench of the insulator on the channel with PET-MAD, 10 runs (243 atoms): 553 to 802 s each on 16 vCPUs (Intel Xeon).", "r²SCAN relaxation of the stack in our DFT code, 10 runs (243 atoms): 340 to 906 s each on 16 vCPUs (AMD EPYC, Intel Xeon).", "melt, quench and vibrations of the glass with PET-MAD, on its energy's gradient, 6 runs (99 atoms): 2,998 to 3,094 s each on 4 vCPUs (AMD EPYC).", "r²SCAN relaxation of the glass in our DFT code, 6 runs (99 atoms): 210 to 465 s each on 16 vCPUs (AMD EPYC, Intel Xeon).", "levels of the glass in our DFT code, once with HSE06 and twice with dielectric-dependent PBE0, 6 runs (99 atoms): 215 to 635 s each on 16 vCPUs (AMD EPYC, Intel Xeon)."]}